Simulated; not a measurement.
{"formula": "Pt7SnP2", "space_group": "I4/mmm", "property": "Mössbauer parameters", "of": {"nucleus": "119Sn"}, "method": {"name": "r²SCAN", "program": "dft", "known_error": "In our tests its isomer shifts missed 27 measured ones by 0.12 mm/s on average, and its splittings were typically a quarter off, and too large for tin(II)."}, "notes": ["The parameters are for atoms at rest. Velocities are for the γ ray of 23.87 keV. The splitting has the sign of eQVzz, for the excited level's tabulated quadrupole moment Q of −132 mb (Stone, IAEA, INDC(NDS)-0833, 2021).", "The isomer shift is against CaSnO₃ or SnO₂, from the density at the nucleus by a straight line that is fitted to the measured shifts of 27 sites. How well it ranks similar crystals hasn't been tested.", "Spin–orbit coupling is left out, which can move the gradients at and beside Pt and Sn. In our tests it moved some heavy elements' by next to nothing, and Bi's in Bi₂Se₃ by over half."], "values": {"sites": {"Sn": {"isomer_shift_mm_per_s": 1.46, "quadrupole_splitting_mm_per_s": -0.49, "Vzz_1e21_V_per_m2": 5.96, "asymmetry": 0, "Vzz_axis": "along c"}}}, "structure": {"cell": {"a": 3.925, "c": 20.52}, "sites": [["Pt", "2a", 0, 0, 0], ["Pt", "4d", 0, 0.5, 0.25], ["Pt", "8g", 0, 0.5, 0.1054], ["Sn", "2b", 0, 0, 0.5], ["P", "4e", 0, 0, 0.174]], "relaxed_in": "r²SCAN", "starting_structure": "a guess, made by putting other elements into a known structure and scaling its cell"}, "ground_state": {"method": "r²SCAN", "program": "dft", "energy_above_hull_meV_per_atom": 67, "magnetic_order": "none"}, "notes_on_the_results": {"notes": ["By Löwdin's projections, Sn's valence shell holds 1.45 s and 2.68 p electrons, of which the p orbital along the axis of Vzz holds 0.91 electrons, and the two across it 0.89 each on average. These counts move charge from anions to cations, so they compare only between sites with like neighbours, and to about 0.03 electron. In our tests an imbalance of under 0.2 electron followed the gradient poorly. In a few test crystals an s electron was worth about +3.6 mm/s of shift, and a p electron −0.4.", "The remaining notes are on the crystal's structure and ground state.", "Spin–orbit coupling takes the ground state's density of states at the Fermi level from 0.22 to 0.30 per eV per atom."]}, "run_times": {"this_property": ["r²SCAN single point with electric field gradients (10 atoms, 2,700 k-points): 16 s on 16 vCPUs (AMD EPYC).", "r²SCAN single point with electric field gradients (10 atoms, 1,152 k-points): 18 s on 4 vCPUs (AMD EPYC).", "r²SCAN single point (10 atoms, 675 k-points): 13 s on 4 vCPUs (AMD EPYC).", "Together these used 6.3 vCPU-minutes."]}}